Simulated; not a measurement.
{"formula": "CaAl4O7", "space_group": "C2/c", "property": "orbital make-up of the electronic states", "method": {"name": "r²SCAN, with Löwdin's projections of the states", "program": "our DFT code", "known_error": "In our tests on 61 crystals, our DFT code and VASP agreed within 0.05 eV on a centre and 1 point on a share nine times in ten, but another choice of orbitals often changes a share by 10 to 60% of itself, and typically moves a centre by 0.1 eV, or by 0.3 for an early metal's d and 0.7 for a metal's p."}, "notes": ["Our DFT code projects the states on free atoms' orbitals, made orthogonal by Löwdin's method, and our own script averages over energy, so counts and shares are approximate.", "A shell's centre is the mean energy of the middle 80% of its filled states, over all its element's atoms, and its marks are the means around their 10% and 90% points. Its count includes its share of the bonds, so a formally empty shell has one too.", "What a shell has below the lowest energy that is counted, as in the 2s bands of N, O and F, is left out, so its count can be short.", "Energies are from the valence-band top, and states are counted down to −12 eV. A shell may have gaps between its marks, so its centre is a mean and needn't be a level. Weight in a distant band can pull a mark far out, and the centre too.", "The shares of the highest filled and the lowest empty state are means over any states that are degenerate with them. Those within 0.3 eV can differ, since a flatter band nearby can outweigh that state.", "The empty d shell of Ca is projected on for the shares, and not for the counts.", "The d shell of Ca is wide enough to take in part of the neighbours' states, so its weight in the filled states can be too high.", "The remaining notes are on the crystal's structure and ground state.", "The gap in r²SCAN is typically 20 to 30% too narrow, by our tests."], "caution": "Some of these results are doubtful; see the notes after them.", "values": {"filled_shells": {"Al 3p": {"electrons_per_atom": 0.7, "centre_eV": -3.49, "lower_mark_eV": -5.0, "upper_mark_eV": -1.7}, "O 2p": {"electrons_per_atom": 5.3, "centre_eV": -2.48, "lower_mark_eV": -5.0, "upper_mark_eV": -0.9}}, "shares_within_0.3_eV_of_the_valence_band_top_percent": {"O 2p": 97, "Al 3p": 1, "the rest": 2}, "shares_within_0.3_eV_of_the_conduction_band_bottom_percent": {"Al 3p": 4, "O 2p": 3, "Ca 3d": 1, "the rest": 92}, "shares_of_the_highest_filled_state_percent": {"O 2p": 98, "the rest": 1}, "shares_of_the_lowest_empty_state_percent": {"Al 3p": 1, "Ca 3d": 1, "O 2p": 1, "the rest": 97}}, "structure": {"cell": {"a": 12.856, "b": 8.875, "c": 5.449, "beta": 106.51}, "sites": [["Ca", "4e", 0, 0.1937, 0.25], ["Al", "8f", 0.1204, 0.4405, 0.7443], ["Al", "8f", 0.1632, 0.0861, 0.8038], ["O", "4e", 0, 0.468, 0.25], ["O", "8f", 0.1153, 0.0533, 0.0689], ["O", "8f", 0.1185, 0.2549, 0.6488], ["O", "8f", 0.1929, 0.4435, 0.0809]], "relaxed_in": "r²SCAN", "starting_structure": "a measured one from the Crystallography Open Database"}, "ground_state": {"method": "r²SCAN", "program": "our DFT code", "energy_above_hull_meV_per_atom": 2, "magnetic_order": "none"}, "notes_on_the_results": {"notes": ["The rest of the states lies in shells that aren't named, such as most elements' outer s, or in no orbital, as between the atoms. At the conduction-band bottom it is so large that the named shells are a poor description. Most metals' empty p shells aren't projected on, so their neighbours' counts and shares take in part of that weight."]}, "run_times": {"this_property": ["Our DFT code, r²SCAN single point with density of states, 2 runs (24 atoms, 80 k-points, 704-point k-mesh for the density of states): 21 to 41 s each on 16 vCPUs.", "Of these, the runs added for the analysis of the shells used 5.6 vCPU-minutes.", "Of these, the runs added for the analysis of the band edges used 11 vCPU-minutes."]}}